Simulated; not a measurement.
{"material": "amorphous Al₇₄Y₁₆B₁₀ oxynitride with 49% N", "family": "silicate glasses and oxynitrides", "design": {"base": "Al", "second": "Y", "second_percent": 16, "third": "B", "third_percent": 10, "fourth": null, "fourth_percent": 0, "nitrogen": 49}, "nominal_atomic_percent": {"Al": 33.56, "B": 4.54, "N": 26.78, "O": 27.87, "Y": 7.26}, "method": "One cell of this glass, which learned potentials quenched from the melt and DFT then relaxed. One cell's values scatter about the glass's. Springs kept the hot anions from pairing. So fast a quench leaves more disorder than a real glass has, and the composition may really crystallise or unmix. VASP then calculated the cells in r²SCAN+rVV10 at one k-point, without spin. A cell counts as relaxed if no force is over 0.15 eV/Å. A learned potential proposes how the ions follow a strain or a field, and directions in which it slides are pinned. That can leave one cell's modulus a fifth too high. The moduli are Voigt's averages, an upper bound. Neighbours are counted within 1.32 times the cation's usual distance to its three nearest anions, and their means are over the cations. The mean bond length averages each kind of bond's median. The formation energy is from the elements' crystals and molecules, whose runs had their own cutoff and k-meshes, with no correction. The electrons' responses are plain r²SCAN's. The spectrum is of independent electrons on a finer mesh, with the empty bands raised by HSE06's shift. Tauc's line is fitted where α is 30,000 to 200,000 per cm, and no gap is given where it ends well below the cells' lowest transitions. The index is at 633 nm, from ε∞ in a finite field, with that spectrum's dispersion.", "check_against_measurements": {"summary": "Against measurements on dense films and bulk glasses of oxides and oxynitrides, this method's mean error, and its root-mean-square error in a change, were: density 1% low and 5% (45 cases); Young's modulus 18% low and 21% (29 cases); index 1% high and 3% (34 cases); dielectric constant κ 3% low and 37% (76 cases); Tauc gap 13% low and 23% (31 cases, and 1 with no value). Over amorphous materials of all sorts, they were 1% high and 2% for 50 bond lengths, and 1% high and 13% for 53 coordination numbers. No formation energy or thermal conductivity was compared.", "properties": {"density": {"bar": "met", "least_change_taken_as_resolved": "12%"}, "Young's modulus": {"bar": "missed, with an error in a change of 21% (23% among films), against a bar of 11% and 64% for predicting no change", "least_change_taken_as_resolved": "26%"}, "refractive index": {"bar": "missed, with an error in a change of 4.1% among films, against a bar of 3.5% and 19% for predicting no change", "least_change_taken_as_resolved": "7%"}, "dielectric constant κ": {"bar": "missed, with an error in a change of 37% (45% among films), against a bar of 15% and 90% for predicting no change", "least_change_taken_as_resolved": "57%"}, "Tauc gap": {"bar": "missed, with an error in a change of 23%, against a bar of 9% and 39% for predicting no change", "least_change_taken_as_resolved": "26%"}, "mean bond length": {"bar": "missed, with an error in a change of 2.7% among films, against a bar of 2% and 22% for predicting no change", "least_change_taken_as_resolved": "4%"}, "mean coordination number": {"bar": "missed, with an error in a change of 13% (15% among films), against a bar of 10% and 69% for predicting no change", "least_change_taken_as_resolved": "17%"}}}, "caution": "Some of these results are doubtful; see the notes after them.", "atoms_in_the_cell": {"Al": 33, "B": 4, "N": 26, "O": 27, "Y": 7}, "density_g_per_cm3": 3.485, "youngs_modulus_gpa": 170.673, "mean_coordination": 4.409, "mean_bond_length_angstrom": 1.96, "formation_energy_ev_per_atom": -2.313, "static_dielectric_constant": 10.843, "refractive_index": 1.943, "tauc_gap_ev": 4.458, "bulk_modulus_gpa": 131.742, "shear_modulus_gpa": 66.457, "electronic_dielectric_constant": 3.667, "hse06_gap_between_levels_at_gamma_ev": 4.066, "failures": [], "structure_from_the_learned_potential": {"cubic_cell_side_angstrom": 10.391, "positions_angstrom": {"Al": [[9.626, 5.297, 6.065], [7.573, 3.068, 9.272], [5.176, 1.569, 0.311], [4.104, 8.601, 0.893], [8.963, 2.44, 5.107], [4.045, 10.217, 8.411], [4.695, 6.036, 5.597], [7.744, 6.136, 8.011], [8.509, 0.904, 7.102], [8.335, 8.48, 5.712], [1.556, 6.624, 0.987], [3.361, 0.331, 2.51], [4.978, 7.34, 8.599], [3.768, 3.527, 2.115], [7.198, 6.996, 0.24], [6.067, 0.183, 6.013], [9.767, 1.672, 9.958], [2.004, 5.475, 4.379], [2.975, 8.224, 6.119], [5.269, 4.14, 8.628], [8.133, 10.132, 0.937], [0.627, 7.617, 5.074], [7.112, 9.29, 8.411], [0.781, 2.736, 7.262], [6.768, 3.559, 6.275], [3.481, 3.382, 6.566], [1.458, 2.469, 4.109], [2.959, 0.75, 5.426], [2.505, 2.601, 9.592], [1.095, 9.792, 0.298], [6.485, 4.16, 1.132], [6.135, 5.185, 3.493], [3.691, 7.754, 3.265]], "B": [[1.621, 4.214, 1.844], [9.599, 8.021, 1.31], [1.684, 9.294, 7.624], [4.602, 6.29, 1.43]], "N": [[7.18, 4.379, 7.965], [0.784, 2.476, 9.092], [8.525, 9.501, 7.152], [2.855, 9.938, 6.891], [2.059, 0.706, 3.77], [2.265, 3.995, 3.181], [5.906, 3.144, 10.079], [10.04, 2.458, 3.681], [3.254, 6.923, 1.608], [6.768, 7.457, 8.801], [5.739, 10.272, 7.77], [4.397, 1.843, 2.01], [2.133, 2.398, 5.93], [4.551, 9.291, 2.705], [4.243, 7.199, 6.898], [2.409, 7.45, 4.485], [8.282, 8.091, 1.341], [7.334, 1.684, 5.723], [1.246, 9.653, 8.892], [5.564, 7.278, 1.044], [1.223, 8.006, 6.898], [0.577, 5.095, 1.561], [4.969, 4.935, 1.934], [0.523, 8.145, 1.154], [10.026, 0.438, 0.891], [0.238, 5.821, 4.671]], "O": [[8.275, 9.568, 9.674], [6.994, 3.544, 2.789], [4.125, 8.706, 9.456], [8.554, 6.738, 6.471], [9.71, 8.689, 4.572], [3.775, 1.288, 9.531], [9.149, 6.34, 9.041], [3.182, 4.977, 5.727], [4.494, 5.681, 9.016], [7.681, 5.345, 0.674], [7.567, 6.188, 3.44], [2.695, 9.926, 1.03], [3.064, 3.722, 8.299], [7.947, 10.323, 2.799], [8.401, 1.636, 8.677], [1.455, 6.261, 9.67], [5.848, 4.714, 5.197], [5.006, 6.731, 3.999], [9.909, 1.788, 6.472], [6.774, 9.104, 5.097], [2.443, 3.555, 0.814], [8.459, 4.102, 5.452], [5.128, 3.175, 7.059], [4.719, 0.836, 5.033], [0.332, 4.543, 7.29], [6.518, 0.575, 0.835], [8.833, 3.116, 0.161]], "Y": [[9.153, 4.717, 2.967], [10.166, 0.197, 3.144], [2.441, 5.907, 7.903], [6.28, 1.305, 3.203], [10.205, 4.681, 9.782], [6.692, 8.238, 3.03], [9.878, 8.321, 8.555]]}}, "structure_relaxed_by_dft": {"cubic_cell_side_angstrom": 10.387, "positions_angstrom": {"Al": [[9.617, 5.295, 6.049], [7.568, 3.073, 9.274], [5.175, 1.561, 0.313], [4.107, 8.595, 0.892], [8.958, 2.443, 5.101], [4.053, 10.221, 8.409], [4.691, 6.042, 5.596], [7.736, 6.128, 8.002], [8.509, 0.909, 7.096], [8.336, 8.473, 5.711], [1.555, 6.626, 0.981], [3.363, 0.322, 2.515], [4.975, 7.346, 8.588], [3.768, 3.518, 2.114], [7.199, 6.987, 0.23], [6.065, 0.188, 6.015], [9.757, 1.671, 9.947], [2.011, 5.477, 4.369], [2.972, 8.24, 6.112], [5.264, 4.136, 8.623], [8.136, 10.123, 0.937], [0.628, 7.61, 5.073], [7.119, 9.283, 8.403], [0.784, 2.733, 7.258], [6.765, 3.552, 6.274], [3.478, 3.385, 6.566], [1.455, 2.465, 4.111], [2.958, 0.755, 5.428], [2.503, 2.601, 9.59], [1.097, 9.789, 0.305], [6.48, 4.153, 1.142], [6.125, 5.184, 3.503], [3.687, 7.754, 3.263]], "B": [[1.618, 4.207, 1.849], [9.593, 8.014, 1.305], [1.678, 9.312, 7.626], [4.601, 6.291, 1.43]], "N": [[7.169, 4.375, 7.967], [0.783, 2.459, 9.087], [8.536, 9.502, 7.15], [2.854, 9.95, 6.898], [2.056, 0.702, 3.774], [2.266, 3.987, 3.181], [5.898, 3.144, 10.083], [10.035, 2.467, 3.67], [3.251, 6.924, 1.607], [6.767, 7.456, 8.789], [5.746, 10.274, 7.771], [4.395, 1.833, 2.012], [2.13, 2.398, 5.928], [4.558, 9.286, 2.709], [4.247, 7.221, 6.887], [2.408, 7.45, 4.487], [8.279, 8.078, 1.337], [7.333, 1.685, 5.722], [1.239, 9.654, 8.897], [5.563, 7.274, 1.032], [1.226, 8.011, 6.891], [0.583, 5.096, 1.556], [4.965, 4.934, 1.942], [0.521, 8.142, 1.15], [10.02, 0.437, 0.888], [0.246, 5.816, 4.664]], "O": [[8.27, 9.56, 9.673], [6.982, 3.533, 2.796], [4.123, 8.705, 9.451], [8.544, 6.733, 6.463], [9.706, 8.681, 4.569], [3.773, 1.289, 9.527], [9.133, 6.321, 9.043], [3.188, 4.976, 5.717], [4.492, 5.681, 8.994], [7.669, 5.341, 0.691], [7.56, 6.186, 3.449], [2.69, 9.914, 1.044], [3.051, 3.721, 8.294], [7.954, 10.311, 2.794], [8.393, 1.644, 8.669], [1.447, 6.279, 9.655], [5.844, 4.718, 5.208], [4.998, 6.723, 3.992], [9.906, 1.791, 6.463], [6.772, 9.105, 5.102], [2.451, 3.546, 0.809], [8.449, 4.098, 5.448], [5.124, 3.168, 7.06], [4.714, 0.835, 5.035], [0.325, 4.536, 7.278], [6.515, 0.56, 0.83], [8.834, 3.115, 0.166]], "Y": [[9.14, 4.716, 2.953], [10.168, 0.202, 3.143], [2.432, 5.91, 7.891], [6.275, 1.284, 3.201], [10.22, 4.671, 9.771], [6.692, 8.229, 3.036], [9.882, 8.304, 8.559]]}}, "notes_on_the_results": {"known_limit": "Over the 6 cells of amorphous Al₇₄Y₁₆B₁₀ oxynitride with 49% N, 5 of the 26 B atoms have only two neighbours. The learned potential's fast quench often leaves such atoms, so boron's coordination here, and the properties that depend on it, needn't be a real glass's."}, "run_times": ["melt and quench on the learned potential PET-MAD-S 1.6 (with VASP's single points, to correct its pressure), 6 runs (97 atoms): 5,941 to 8,446 s each on 4 vCPUs (AMD EPYC).", "r²SCAN+rVV10 relaxation in VASP, 6 runs (97 atoms): 271 to 492 s each on 16 vCPUs (AMD EPYC).", "r²SCAN response to a field in VASP, 4 runs (97 atoms): 723 to 1,318 s each on 16 vCPUs (AMD EPYC, Intel Xeon).", "r²SCAN+rVV10 force constants in VASP, 4 runs (97 atoms): 376 to 668 s each on 16 vCPUs (AMD EPYC, Intel Xeon).", "r²SCAN+rVV10 elastic constants in VASP, 6 runs (97 atoms): 492 to 948 s each on 16 vCPUs (AMD EPYC, Intel Xeon).", "HSE06 levels in VASP, 4 runs (97 atoms): 125 to 189 s each on 16 vCPUs (AMD EPYC, Intel Xeon).", "r²SCAN optical spectrum in VASP, 4 runs (97 atoms): 382 to 626 s each on 16 vCPUs (AMD EPYC)."]}